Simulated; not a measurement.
{"series": "Crystals in P6/mmm with 2 B, 3 Ir and 1 X in the primitive cell: Hall coefficients", "what_changes": "the element X, and at times its site or the structure's type", "about": "These values are gathered from the members' own records, and the series may have further members that aren't given here. A pair of members is compared in the methods that have both. The methods disagree on it if two put it in opposite orders, each by more than any stated margin, and it's otherwise too close to tell if one is within that margin. Signs are counted likewise. A percentage is null where the mean size is within the margin. Agreement between methods doesn't show that they're right.", "quantities": [{"quantity": "the mean weak-field Hall coefficient at 295 K, for equal mean free paths, in 1e-10 m³/C", "methods_and_checks": ["Plane-wave PAW DFT, on perfect crystals at zero pressure, some of which may really be disordered, or stable only at another pressure or temperature. The main method is r²SCAN. Every method takes the main one's 0 K lattice. The transport is semiclassical, and the scattering isn't calculated: all states are assumed to have equal paths. The mean is a third of the Hall tensor's trace, and is negative for electrons. Our Hall coefficients missed their lab check, which was fixed beforehand for equal paths. In 15 nonmagnetic compounds at room temperature, two of them silicides and none an aluminide, the main method's differed from the measured ones by a median 59%, with one sign wrong, and 5 of 14 elements' signs were wrong too. For equal times the compounds' differed by 57%, with no sign wrong. With the phonons' own scattering they differed by 39%, with no sign wrong, in the 14 that gave a value. Most of the measurements are of films or were read off figures, and three doubtful ones were left out. Other studies of three of our worst misses, which we looked for only afterwards, differ from those used by up to tenfold and lie nearer to ours, so these figures may overstate our errors up to twofold."], "members": [{"member": "YIr3B2 (P6/mmm)", "note": "In r²SCAN its bands' parts of the mean Hall coefficient for equal paths nearly cancel, so unequal scattering could change even its sign. In r²SCAN its ρλ differs 2.8-fold between directions, so a polycrystal's Hall coefficient can lie far from this mean.", "r²SCAN": -0.434, "PBEsol": -1.23, "LAK": 0.157, "HSE06": 1.07, "r²SCAN with spin–orbit coupling": 0.834}, {"member": "LaIr3B2 (P6/mmm)", "note": "In r²SCAN its ρλ differs 2.1-fold between directions, so a polycrystal's Hall coefficient can lie far from this mean.", "r²SCAN": 3.16, "PBEsol": 2.77, "LAK": 2.6, "HSE06": 2.23, "r²SCAN with spin–orbit coupling": 3.67}, {"member": "LuIr3B2 (P6/mmm)", "note": "The mean Hall coefficient's sign depends on the scattering: r²SCAN's for equal paths is the opposite of that for equal times, and so may be wrong. In r²SCAN its bands' parts of the mean Hall coefficient for equal paths nearly cancel, so unequal scattering could change even its sign. In r²SCAN its ρλ differs 2.8-fold between directions, so a polycrystal's Hall coefficient can lie far from this mean.", "r²SCAN": -0.73, "PBEsol": -1.56, "LAK": 0.019, "HSE06": 0.832, "r²SCAN with spin–orbit coupling": 0.217}], "agreement": {"margin": 0.05, "all methods": {"on_each_member's_sign": {"agree": 1, "disagree": 2}, "on_each_pair's_order": {"agree": 3, "disagree": 0}}, "PBEsol against r²SCAN": {"on_each_member's_sign": {"agree": 3, "disagree": 0}, "on_each_pair's_order": {"agree": 3, "disagree": 0}, "mean_difference": -0.672, "mean_absolute_difference_as_percent_of_the_mean_size": 46.6, "mean_absolute_difference_in_changes_between_members_as_percent_of_their_mean_size": 11.3}, "LAK against r²SCAN": {"on_each_member's_sign": {"agree": 1, "disagree": 1, "too_close_to_tell": 1}, "on_each_pair's_order": {"agree": 3, "disagree": 0}, "mean_difference": 0.26, "mean_absolute_difference_as_percent_of_the_mean_size": 43.9, "mean_absolute_difference_in_changes_between_members_as_percent_of_their_mean_size": 33.7}, "HSE06 against r²SCAN": {"on_each_member's_sign": {"agree": 1, "disagree": 2}, "on_each_pair's_order": {"agree": 3, "disagree": 0}, "mean_difference": 0.712, "mean_absolute_difference_as_percent_of_the_mean_size": 92.4, "mean_absolute_difference_in_changes_between_members_as_percent_of_their_mean_size": 64.1}, "r²SCAN with spin–orbit coupling against r²SCAN": {"on_each_member's_sign": {"agree": 1, "disagree": 2}, "on_each_pair's_order": {"agree": 3, "disagree": 0}, "mean_difference": 0.908, "mean_absolute_difference_as_percent_of_the_mean_size": 63.0, "mean_absolute_difference_in_changes_between_members_as_percent_of_their_mean_size": 19.5}}}, {"quantity": "the mean weak-field Hall coefficient at 295 K, for equal relaxation times, in 1e-10 m³/C", "methods_and_checks": ["Plane-wave PAW DFT, on perfect crystals at zero pressure, some of which may really be disordered, or stable only at another pressure or temperature. The main method is r²SCAN. Every method takes the main one's 0 K lattice. The transport is semiclassical, and the scattering isn't calculated: all states are assumed to have equal times. The mean is a third of the Hall tensor's trace, and is negative for electrons. Our Hall coefficients missed their lab check, which was fixed beforehand for equal paths. In 15 nonmagnetic compounds at room temperature, two of them silicides and none an aluminide, the main method's differed from the measured ones by a median 59%, with one sign wrong, and 5 of 14 elements' signs were wrong too. For equal times the compounds' differed by 57%, with no sign wrong. With the phonons' own scattering they differed by 39%, with no sign wrong, in the 14 that gave a value. Most of the measurements are of films or were read off figures, and three doubtful ones were left out. Other studies of three of our worst misses, which we looked for only afterwards, differ from those used by up to tenfold and lie nearer to ours, so these figures may overstate our errors up to twofold."], "members": [{"member": "YIr3B2 (P6/mmm)", "note": "In r²SCAN its bands' parts of the mean Hall coefficient for equal paths nearly cancel, so unequal scattering could change even its sign. In r²SCAN its ρλ differs 2.8-fold between directions, so a polycrystal's Hall coefficient can lie far from this mean.", "r²SCAN": -0.023, "PBEsol": -0.688, "LAK": 0.317, "HSE06": 2.42, "r²SCAN with spin–orbit coupling": 2.67}, {"member": "LaIr3B2 (P6/mmm)", "note": "In r²SCAN its ρλ differs 2.1-fold between directions, so a polycrystal's Hall coefficient can lie far from this mean.", "r²SCAN": 4.74, "PBEsol": 4.37, "LAK": 4.89, "HSE06": 6.07, "r²SCAN with spin–orbit coupling": 6.69}, {"member": "LuIr3B2 (P6/mmm)", "note": "The mean Hall coefficient's sign depends on the scattering: r²SCAN's for equal paths is the opposite of that for equal times, and so may be wrong. In r²SCAN its bands' parts of the mean Hall coefficient for equal paths nearly cancel, so unequal scattering could change even its sign. In r²SCAN its ρλ differs 2.8-fold between directions, so a polycrystal's Hall coefficient can lie far from this mean.", "r²SCAN": 0.086, "PBEsol": -0.565, "LAK": 0.456, "HSE06": 2.83, "r²SCAN with spin–orbit coupling": 2.59}], "agreement": {"margin": 0.05, "all methods": {"on_each_member's_sign": {"agree": 1, "disagree": 2}, "on_each_pair's_order": {"agree": 2, "disagree": 1}}, "PBEsol against r²SCAN": {"on_each_member's_sign": {"agree": 1, "disagree": 1, "too_close_to_tell": 1}, "on_each_pair's_order": {"agree": 3, "disagree": 0}, "mean_difference": -0.562, "mean_absolute_difference_as_percent_of_the_mean_size": 34.8, "mean_absolute_difference_in_changes_between_members_as_percent_of_their_mean_size": 6.2}, "LAK against r²SCAN": {"on_each_member's_sign": {"agree": 2, "disagree": 0, "too_close_to_tell": 1}, "on_each_pair's_order": {"agree": 3, "disagree": 0}, "mean_difference": 0.287, "mean_absolute_difference_as_percent_of_the_mean_size": 17.7, "mean_absolute_difference_in_changes_between_members_as_percent_of_their_mean_size": 4.6}, "HSE06 against r²SCAN": {"on_each_member's_sign": {"agree": 2, "disagree": 0, "too_close_to_tell": 1}, "on_each_pair's_order": {"agree": 3, "disagree": 0}, "mean_difference": 2.17, "mean_absolute_difference_as_percent_of_the_mean_size": 134.4, "mean_absolute_difference_in_changes_between_members_as_percent_of_their_mean_size": 29.7}, "r²SCAN with spin–orbit coupling against r²SCAN": {"on_each_member's_sign": {"agree": 2, "disagree": 0, "too_close_to_tell": 1}, "on_each_pair's_order": {"agree": 2, "disagree": 1}, "mean_difference": 2.38, "mean_absolute_difference_as_percent_of_the_mean_size": 147.4, "mean_absolute_difference_in_changes_between_members_as_percent_of_their_mean_size": 15.6}}}, {"quantity": "the transverse magnetoresistance at 295 K, in 10 T and for a path of 10 nm, in %", "methods_and_checks": ["Plane-wave PAW DFT, on perfect crystals at zero pressure, some of which may really be disordered, or stable only at another pressure or temperature. The main method is r²SCAN. Every method takes the main one's 0 K lattice. The transport is semiclassical, and the scattering isn't calculated: all states are assumed to have equal paths. It's a mean over three axes at right angles, and has no lab check."], "members": [{"member": "YIr3B2 (P6/mmm)", "r²SCAN": 1.7, "PBEsol": 1.9, "LAK": 1.6, "HSE06": 1.5, "r²SCAN with spin–orbit coupling": 1.7}, {"member": "LaIr3B2 (P6/mmm)", "r²SCAN": 1.4, "PBEsol": 1.4, "LAK": 1.4, "HSE06": 1.4, "r²SCAN with spin–orbit coupling": 1.3}, {"member": "LuIr3B2 (P6/mmm)", "r²SCAN": 2.0, "PBEsol": 2.0, "LAK": 1.8, "HSE06": 1.6, "r²SCAN with spin–orbit coupling": 1.9}], "agreement": {"margin": 0.01, "all methods": {"on_each_member's_sign": {"agree": 3, "disagree": 0}, "on_each_pair's_order": {"agree": 3, "disagree": 0}}, "PBEsol against r²SCAN": {"on_each_member's_sign": {"agree": 3, "disagree": 0}, "on_each_pair's_order": {"agree": 3, "disagree": 0}, "mean_difference": 0.0667, "mean_absolute_difference_as_percent_of_the_mean_size": 3.9, "mean_absolute_difference_in_changes_between_members_as_percent_of_their_mean_size": 33.3}, "LAK against r²SCAN": {"on_each_member's_sign": {"agree": 3, "disagree": 0}, "on_each_pair's_order": {"agree": 3, "disagree": 0}, "mean_difference": -0.1, "mean_absolute_difference_as_percent_of_the_mean_size": 5.9, "mean_absolute_difference_in_changes_between_members_as_percent_of_their_mean_size": 33.3}, "HSE06 against r²SCAN": {"on_each_member's_sign": {"agree": 3, "disagree": 0}, "on_each_pair's_order": {"agree": 3, "disagree": 0}, "mean_difference": -0.2, "mean_absolute_difference_as_percent_of_the_mean_size": 11.8, "mean_absolute_difference_in_changes_between_members_as_percent_of_their_mean_size": 66.7}, "r²SCAN with spin–orbit coupling against r²SCAN": {"on_each_member's_sign": {"agree": 3, "disagree": 0}, "on_each_pair's_order": {"agree": 3, "disagree": 0}, "mean_difference": -0.0667, "mean_absolute_difference_as_percent_of_the_mean_size": 3.9, "mean_absolute_difference_in_changes_between_members_as_percent_of_their_mean_size": 16.7}}}]}